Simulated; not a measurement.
{"formula": "Fe2MnGe", "space_group": "Fm-3m", "property": "magnetocrystalline anisotropy and orbital moments", "method": {"name": "r²SCAN with spin–orbit coupling, in the projected form, by second variation, summed by tetrahedra, without the spins' canting", "program": "dft", "known_error": "On 20 ferromagnetic metals in our tests, given their measured structures and orders, it had the measured easy direction for 16 and the anisotropy constant within a factor of two for 10, but another order can reverse its sign. r²SCAN has no unique form for spins that can tilt. On 60 random magnets with small cells, in the DFT code but with smearing, older PAW data and coarser k-meshes, the spin–orbit part in its multicollinear form, which we trust less, differed from the projected form's by a median of 21%, and had the other sign for 6."}, "notes": ["The anisotropy is for 0 K, and includes the dipolar energy. We haven't tested the orbital moments against measurements.", "The remaining notes are on the crystal's structure and ground state.", "r²SCAN puts the magnetic metals Cr, Fe and Co too low in energy beside many of their compounds, so one that has been made can seem unstable, most of all where that element is among its competing phases.", "r²SCAN can give a metal moments that are too large, or that the real one lacks, and can choose the wrong order."], "caution": "The crystal's structure or ground state is in some doubt; see the notes after the results.", "structure": {"cell": {"a": 5.791}, "sites": [["Fe", "8c", 0.25, 0.25, 0.25], ["Mn", "4a", 0, 0, 0], ["Ge", "4b", 0.5, 0.5, 0.5]], "relaxed_in": "r²SCAN", "starting_structure": "a calculated one from the Open Quantum Materials Database"}, "values": {"anisotropy_constant_MJ_per_m3": -1.81, "anisotropy_energy_meV_per_magnetic_atom": -0.18, "easy_plane_at_right_angles_to": "c", "direction_is_clear_of_the_k_point_error": true, "orbital_moments_μB": {"spins along c": {"Fe": 0.051, "Mn": 0.02}, "spins along a": {"Fe": 0.05, "Mn": 0.013}}}, "ground_state": {"method": "r²SCAN", "program": "dft", "energy_above_hull_meV_per_atom": 132, "magnetic_order": "antiferromagnetic"}, "notes_on_the_results": {"notes": ["In the calculated order, spins are opposed in half of the Fe–Mn pairs at 2.51 Å and in 1/3 of the Fe–Fe pairs at 2.90 Å. The real crystal's pattern can be another.", "Spin–orbit coupling is added to the collinear state by second variation. In r²SCAN the spin moments within atomic spheres are Fe ±2.26, Mn ±2.96 μB. The magnetic atoms are taken to be those of Fe and Mn.", "The spins lie in the plane at right angles to c. Along c they cost 0.183 meV per magnetic atom more, so K = −1.81 MJ/m³, to within about 0.06 from the k-points and how they are summed. The order has less symmetry than the crystal, and this is for the domain whose spins are reversed by the shortest step along [011] and kept by that along [110].", "In meV per magnetic atom, the energy along a less that along c is made of −0.113 from spin–orbit coupling in second variation with smearing, −0.011 from removing the smearing and −0.059 from the dipolar fields between the atoms (without a sample's shape). Half the change in each element's spin–orbit energy is Fe −0.085, Mn −0.028, Ge +0.003. That splits what two elements cause together equally between them, and would add up to the first part if second order were exact.", "Orbital moments are means over a site's atoms, projected on orthogonalised (Löwdin) atomic orbitals, in second variation, and positive where parallel to the atom's spin.", "The dipolar part is summed over the spin density of the run without spin–orbit coupling. It leaves out each atom's field on itself, taking an atom to be all the points that lie nearest to it. With touching spheres as the atoms, it would be −0.057 meV per magnetic atom, in place of −0.059.", "In its projected form, r²SCAN sees the spin density only along the direction that is being tested, so a tilt of the spins away from that direction has no exchange field. Symmetry lets the spins cant when they lie along some of these directions. The projected form leaves out the energy of that canting, which can exceed the whole anisotropy, and reverse its sign.", "The finest k-mesh has 4,536 points. The directions' energies are summed on it by tetrahedra, which have no smearing but converge more slowly with the k-mesh. The density, the spin and orbital moments and the elements' shares have a Gaussian smearing of 0.1 eV. The PAW data and the cutoff, of 561 eV, are the defaults of the DFT code.", "The remaining notes are on the crystal's structure and ground state.", "In its magnetic order, a distortion strains the crystal by up to 0.2% and shifts atoms by up to 0.04 Å, which is averaged out in the structure that is given."]}, "run_times": {"this_property": ["r²SCAN single point (8 atoms, 567 k-points, spin-polarised): 32 s on 4 vCPUs (Intel Xeon).", "NumPy and SciPy, dipolar sum over the spin density: 4 s on 4 vCPUs (Intel Xeon).", "r²SCAN single point with force-theorem magnetic anisotropy, continued from the converged state (8 atoms, 567 k-points, 4,536-point k-mesh for the non-self-consistent bands, spin-polarised): 9.9 min on 4 vCPUs (Intel Xeon).", "Together these used 42 vCPU-minutes."]}}